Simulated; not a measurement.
{"formula": "SrCaZn2As3", "space_group": "C2/m", "property": "orbital make-up of the electronic states", "method": {"name": "r²SCAN, with Löwdin's projections of the states", "program": "our DFT code", "known_error": "In our tests on 61 crystals, our DFT code and VASP agreed within 0.05 eV on a centre and 1 point on a share nine times in ten, but another choice of orbitals often changes a share by 10 to 60% of itself, and typically moves a centre by 0.1 eV, or by 0.3 for an early metal's d and 0.7 for a metal's p."}, "notes": ["Our DFT code projects the states on free atoms' orbitals, made orthogonal by Löwdin's method, and our own script averages over energy, so counts and shares are approximate.", "A shell's centre is the mean energy of the middle 80% of its filled states, over all its element's atoms, and its marks are the means around their 10% and 90% points. Its count includes its share of the bonds, so a formally empty shell has one too.", "In our tests against measurement (in arXiv:1505.05245 and arXiv:2007.11150), r²SCAN put the d states of Zn and Cd 1.6 to 3.2 eV too high.", "Energies are from the valence-band top, and states are counted down to −17 eV. A shell may have gaps between its marks, so its centre is a mean and needn't be a level. Weight in a distant band can pull a mark far out, and the centre too.", "The shares of the highest filled and the lowest empty state are means over any states that are degenerate with them. Those within 0.3 eV can differ, since a flatter band nearby can outweigh that state.", "The rest of the states lies in shells that aren't named, such as most elements' outer s, or in no orbital, as between the atoms. Most metals' empty p shells aren't projected on, so their neighbours' counts and shares take in part of that weight.", "The empty d shells of Sr and Ca are projected on for the shares, and not for the counts.", "The d shells of Sr and Ca are wide enough to take in part of the neighbours' states, so their weight in the filled states can be too high."], "values": {"filled_shells": {"Zn 3d": {"electrons_per_atom": 10.0, "centre_eV": -7.56, "lower_mark_eV": -7.8, "upper_mark_eV": -7.3}, "As 4s": {"electrons_per_atom": 1.8, "centre_eV": -10.96, "lower_mark_eV": -12.1, "upper_mark_eV": -7.1}, "As 4p": {"electrons_per_atom": 4.7, "centre_eV": -2.7, "lower_mark_eV": -5.4, "upper_mark_eV": -1.1}}, "shares_within_0.3_eV_of_the_valence_band_top_percent": {"As 4p": 83, "Sr 4d": 7, "Ca 3d": 6, "Zn 3d": 1, "the rest": 3}, "shares_within_0.3_eV_of_the_conduction_band_bottom_percent": {"As 4p": 39, "Ca 3d": 22, "As 4s": 8, "Sr 4d": 8, "Zn 3d": 1, "the rest": 22}, "shares_of_the_highest_filled_state_percent": {"As 4p": 88, "Sr 4d": 6, "Ca 3d": 2, "Zn 3d": 2, "the rest": 1}, "shares_of_the_lowest_empty_state_percent": {"As 4p": 32, "Ca 3d": 20, "As 4s": 14, "Sr 4d": 3, "Zn 3d": 1, "the rest": 30}}, "structure": {"cell": {"a": 15.886, "b": 4.252, "c": 11.813, "beta": 126.95}, "sites": [["Sr", "4i", 0.1065, 0, 0.449], ["Ca", "4i", 0.2332, 0, 0.8364], ["Zn", "4i", 0.0883, 0, 0.1475], ["Zn", "4i", 0.4571, 0, 0.1833], ["As", "4i", 0.1177, 0, 0.9623], ["As", "4i", 0.3488, 0, 0.7087], ["As", "4i", 0.4206, 0, 0.3712]], "relaxed_in": "r²SCAN", "starting_structure": "a calculated one, made by putting other elements into a structure from the Materials Project or the Crystallography Open Database and relaxing it with the learned potential PET-OMat"}, "ground_state": {"method": "r²SCAN", "program": "our DFT code", "energy_above_hull_meV_per_atom": 3, "magnetic_order": "none"}, "notes_on_the_results": {"notes": ["The remaining notes are on the crystal's structure and ground state.", "At its size, the gap in r²SCAN is typically 20 to 40% too narrow, by our tests, and can be under half the real one."]}, "run_times": {"this_property": ["Our DFT code, r²SCAN single point with density of states, 2 runs (14 atoms, 8×8×8 k-mesh, 14×14×14 k-mesh for the density of states): 2.7 to 3.6 min each on 16 vCPUs (AMD EPYC).", "Of these, the runs added for the analysis of the shells (methods run: r²SCAN) used 43 vCPU-minutes.", "Of these, the runs added for the analysis of the band edges (methods run: r²SCAN) used 57 vCPU-minutes.", "A calculation may also rest on runs that weren't added for it."]}}